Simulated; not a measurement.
{"formula": "AcAl(PO4)2", "space_group": "C2/m", "property": "orbital make-up of the electronic states", "method": {"name": "r²SCAN, with Löwdin's projections of the states", "program": "our DFT code", "known_error": "In our tests on 61 crystals, our DFT code and VASP agreed within 0.05 eV on a centre and 1 point on a share nine times in ten, but another choice of orbitals often changes a share by 10 to 60% of itself, and typically moves a centre by 0.1 eV, or by 0.3 for an early metal's d and 0.7 for a metal's p."}, "notes": ["Our DFT code projects the states on free atoms' orbitals, made orthogonal by Löwdin's method, and our own script averages over energy, so counts and shares are approximate.", "A shell's centre is the mean energy of the middle 80% of its filled states, over all its element's atoms, and its marks are the means around their 10% and 90% points. Its count includes its share of the bonds, so a formally empty shell has one too.", "What a shell has below the lowest energy that is counted, as in the 2s bands of N, O and F, is left out, so its count can be short.", "Energies are from the valence-band top, and states are counted down to −12 eV. A shell may have gaps between its marks, so its centre is a mean and needn't be a level. Weight in a distant band can pull a mark far out, and the centre too.", "The shares of the highest filled and the lowest empty state are means over any states that are degenerate with them. Those within 0.3 eV can differ, since a flatter band nearby can outweigh that state.", "The d shell of Ac is wide enough to take in part of the neighbours' states, so its weight in the filled states can be too high.", "The f shell of Ac is empty in the free atom, so its count is mixed in from other states, and its weight in the filled states depends much on the projection.", "The values leave out spin–orbit coupling.", "The remaining notes are on the crystal's structure and ground state.", "The gap in r²SCAN is typically 20 to 30% too narrow, by our tests."], "caution": "Some of these results are doubtful; see the notes after them.", "values": {"filled_shells": {"Al 3p": {"electrons_per_atom": 0.7, "centre_eV": -5.51, "lower_mark_eV": -8.1, "upper_mark_eV": -2.6}, "Ac 6d": {"electrons_per_atom": 0.9, "centre_eV": -3.28, "lower_mark_eV": -6.2, "upper_mark_eV": -1.1}, "Ac 5f": {"electrons_per_atom": 0.4, "centre_eV": -2.74, "lower_mark_eV": -6.1, "upper_mark_eV": -0.8}, "P 3p": {"electrons_per_atom": 1.1, "centre_eV": -5.21, "lower_mark_eV": -6.6, "upper_mark_eV": -2.9}, "O 2p": {"electrons_per_atom": 5.0, "centre_eV": -2.86, "lower_mark_eV": -6.5, "upper_mark_eV": -0.7}}, "shares_within_0.3_eV_of_the_valence_band_top_percent": {"O 2p": 98, "the rest": 1}, "shares_within_0.3_eV_of_the_conduction_band_bottom_percent": {"Ac 6d": 25, "O 2p": 4, "P 3p": 1, "Al 3p": 1, "the rest": 69}, "shares_of_the_highest_filled_state_percent": {"O 2p": 98, "the rest": 1}, "shares_of_the_lowest_empty_state_percent": {"Ac 6d": 18, "O 2p": 2, "P 3p": 1, "the rest": 79}}, "structure": {"cell": {"a": 8.018, "b": 5.112, "c": 7.297, "beta": 94.46}, "sites": [["Al", "2a", 0, 0, 0], ["Ac", "2c", 0, 0, 0.5], ["P", "4i", 0.3656, 0, 0.2075], ["O", "4i", 0.2233, 0, 0.0624], ["O", "4i", 0.3137, 0, 0.408], ["O", "8j", 0.0251, 0.2529, 0.8095]], "relaxed_in": "r²SCAN", "starting_structure": "a calculated one from the Alexandria database"}, "ground_state": {"method": "r²SCAN", "program": "our DFT code", "energy_above_hull_meV_per_atom": 13, "magnetic_order": "none"}, "notes_on_the_results": {"notes": ["The rest of the states lies in shells that aren't named, such as most elements' outer s, or in no orbital, as between the atoms. At the conduction-band bottom it is so large that the named shells are a poor description. Most metals' empty p shells aren't projected on, so their neighbours' counts and shares take in part of that weight."]}, "run_times": {"this_property": ["Our DFT code, r²SCAN single point with density of states (12 atoms, 144 k-points, 1,352-point k-mesh for the density of states): 32 s on 16 vCPUs (Intel Xeon)."]}}